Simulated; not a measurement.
{"formula": "Nb3B3C", "space_group": "Cmcm", "property": "phonon-limited electrical resistivity", "method": {"name": "Harmonic phonons and their coupling to the electrons by linear response in r²SCAN, without spin–orbit coupling, and then the Boltzmann equation, whose result our own script scales to the converged plasma energy", "program": "dft", "known_error": "In our tests it gave 0.35 to 1.6 times the measured resistivities of 37 compounds, and typically 0.85 times."}, "notes": ["The mesh of phonons stands for a supercell 13 Å wide. The electrons' smearing of 0.4 eV, with which the phonons were calculated, can hide a weak charge-density wave. For the sums over the Fermi surface, the phonons and their coupling were interpolated onto a much denser mesh.", "The resistivity that is given without an axis is the inverse of the conductivity's mean over directions, the mean free path is a mean too, and the plasma energy a root mean square.", "In our tests on 20 superconductors, λ in r²SCAN was typically 1.5 times the value inferred from experiment."], "caution": "Some of these results are doubtful; see the notes after them.", "structure": {"cell": {"a": 3.265, "b": 28.697, "c": 3.131}, "sites": [["Nb", "4c", 0, 0.0468, 0.25], ["Nb", "4c", 0, 0.7126, 0.25], ["Nb", "4c", 0, 0.862, 0.25], ["B", "4c", 0, 0.421, 0.25], ["B", "4c", 0, 0.4845, 0.25], ["B", "4c", 0, 0.6124, 0.25], ["C", "4c", 0, 0.7877, 0.25]], "relaxed_in": "r²SCAN", "starting_structure": "a measured one from the Crystallography Open Database"}, "values": {"resistivity_300K_microohm_cm": 29, "resistivity_by_axis_300K_microohm_cm": {"a": 24, "b": 55, "c": 23}, "resistivity_rise_300K_percent_per_K": 0.41, "resistivity_77K_microohm_cm": 3.5, "resistivity_of_8nm_wire_along_best_of_three_axes_300K_microohm_cm": 39, "current_weighted_mean_free_path_300K_nm": 8.0, "drude_lifetime_300K_fs": 9.8, "electronic_thermal_conductivity_by_wiedemann_franz_300K_W_per_m_K": 25, "plasma_energy_eV": 4.1, "plasma_energy_by_axis_eV": {"a": 4.7, "b": 2.5, "c": 4.7}, "root_mean_square_fermi_speed_1e6_m_per_s": 0.55, "states_of_both_spins_at_fermi_level_per_eV_per_atom": 0.22, "electron_phonon_coupling_lambda": 0.54, "transport_electron_phonon_coupling": 0.67, "phonon_energy_below_which_half_of_the_transport_coupling_lies_meV": 21, "phonon_energy_below_which_half_of_the_resistivity_at_77K_lies_meV": 16}, "ground_state": {"method": "r²SCAN", "program": "dft", "energy_above_hull_meV_per_atom": 2, "magnetic_order": "none"}, "notes_on_the_results": {"notes": ["In μΩ cm, the resistivity is 1207 times the transport coupling, λ_tr, over the square of the plasma energy in eV, times 0.86 for how fully 300 K excites the phonons, and times 0.71 for the rest: the current favours the states that scatter least, and the bands change within kT of the Fermi level. The rise with temperature and the value at 77 K are by Ziman's formula, which at 77 K lay 10 to 80% above the full Boltzmann equation in our tests.", "The wire is a square one along c, the best of three directions at right angles, whose walls scatter every electron diffusely. Wires in other directions may differ: in our two tests on cubic metals, they gave up to 7% more in NiAl, and about twice as much in ReO₃.", "The mean free path isn't scaled to the converged plasma energy, and its convergence with the mesh for the Fermi surface wasn't checked. With an eighth of the points on the mesh for the Fermi surface, the resistivity comes out 1% lower, and the wire's differs by 1%. The full mesh's density of states is within 3% of the converged one. The phonons' own mesh wasn't refined. At q = (0, 1, 0), q = (0, 1, 0.5), q = (0.5, 0.5, 0) and q = (0.5, 0.5, 0.5) in the reciprocal axes of the cell that is given, where a distortion would double the primitive cell, the phonons are merely interpolated, so an instability there could be missed."]}, "run_times": {"this_property": ["r²SCAN single point (14 atoms, 56 k-points): 7 s on 4 vCPUs (AMD EPYC).", "r²SCAN single point (14 atoms, 576 k-points): 11 s on 16 vCPUs (AMD EPYC).", "r²SCAN relaxation (14 atoms, 252 k-points, 5 steps): 8 s on 16 vCPUs (AMD EPYC).", "r²SCAN DFPT electron–phonon coupling with its ground state, Boltzmann resistivity and Eliashberg equations (14 atoms, 540 k-points, 20-point q-mesh, 10,240-point fine k- and q-mesh): 46 min on 60 vCPUs (Intel Xeon).", "Together these used 47 vCPU-hours."]}}